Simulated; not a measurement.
{"formula": "C12H15ClN2OS", "space_group": "P-1", "property": "relaxed structure and formation energy", "method": {"name": "r²SCAN+rVV10", "program": "dft", "known_error": "On molecular and organic crystals with hydrogen in our tests, none with a Hubbard U, it put 14 formation energies 0.1 eV per atom below their measured enthalpies, and made volumes 5% too small, on average. Its competing phases and elements may have used any of our builds. Put on one zero, their energies agreed within 0.13 meV per atom in nine of ten, but about one magnetic run in fifty ended in another state."}, "notes": ["The hull is built from a list of measured and predicted phases of these elements, in the same method. Most of those were relaxed by a learned potential and then loosely by DFT, which in a few left the potential's cell as it was.", "The formation energy leaves out zero-point energy, which matters with so much hydrogen, and in our tests those of compounds rich in N–H bonds lay 0.06 to 0.19 eV per atom below their measured enthalpies.", "The cohesive energy is relative to free atoms, and not to free molecules.", "An organic compound can lie far above the hull and still keep, since its bonds change only over high barriers.", "The groups are judged by their atoms' distances, and leave out bonds to metals.", "A label such as C1 counts that element's sites, in the structure's order.", "The formation energy is relative to graphite, H₂ molecules, O₂ molecules, N₂ molecules, orthorhombic S₈ and Cl₂ molecules.", "Our list of phases has no other structure of this formula, so none was compared.", "In a crystal of molecules, the gap in r²SCAN+rVV10 was typically 35 to 45% narrower than by G₀W₀ in our tests."], "values": {"formation_energy_eV_per_atom": -0.13, "energy_above_hull_meV_per_atom": 219, "cohesive_energy_eV_per_atom": 4.64, "band_gap_eV": 4.08, "gap_is_direct": true, "least_direct_gap_eV": 4.08, "density_g_per_cm3": 1.39, "volume_Å3_per_atom": 10.1, "magnetic_order": "none", "covalent_groups_of_non_metals_per_formula_unit": {"C12H15ClN2OS": 1}, "dimensions_of_bonding": 0, "is_polar": false, "nearest_neighbours_Å": {"H–N": 1.03, "C–H": 1.08, "C–N": 1.29, "C–C": 1.39, "C–O": 1.41, "C–Cl": 1.74, "C–S": 1.77}, "neighbours": {"C1": "2 N at 1.29 and 1.36 Å (124° apart) and 1 S at 1.77 Å", "C2, C4, C10 and C11": "1 H at 1.08 Å and 2 C at 1.39 to 1.40 Å (C–C–C 119 to 121°)", "C3": "3 C (1 at 1.52, 1 at 1.53 and 1 at 1.54 Å) and 1 S at 1.85 Å", "C5": "2 C at 1.40 Å and 1 N at 1.41 Å", "C6": "1 H at 1.10 Å, 1 O at 1.41 Å, 1 N at 1.44 Å and 1 C at 1.54 Å", "C7 and C9": "3 H at 1.09 to 1.10 Å and 1 C at 1.52 to 1.53 Å", "C8": "2 C at 1.39 Å (121° apart) and 1 Cl at 1.74 Å", "C12": "3 H (2 at 1.09 and 1 at 1.10 Å) and 1 O at 1.42 Å", "H1": "1 N at 1.03 Å, facing 1 N at 1.93 Å (N–H···N 174°)", "H2, H3, H4, H5, H6, H7, H8, H9, H10, H11, H12, H13, H14 and H15": "1 C at 1.08 to 1.10 Å", "O": "2 C at 1.41 and 1.42 Å (111° apart)", "N1": "2 C at 1.29 and 1.41 Å (117° apart)", "N2": "1 H at 1.03 Å and 2 C at 1.36 and 1.44 Å (C–N–C 116°)", "S": "2 C at 1.77 and 1.85 Å (92° apart)", "Cl": "1 C at 1.74 Å"}, "lowest_mixture_of_other_formulas": [{"formula": "C", "share_of_atoms": 0.336}, {"formula": "CH4", "space_group": "I-43m", "share_of_atoms": 0.195, "formation_energy_eV_per_atom": -0.258, "structure_is_from": "the Materials Project"}, {"formula": "NH4Cl", "space_group": "P-43m", "share_of_atoms": 0.188, "formation_energy_eV_per_atom": -0.706, "structure_is_from": "the Materials Project"}, {"formula": "(NH4)2S", "space_group": "Fm-3m", "share_of_atoms": 0.129, "formation_energy_eV_per_atom": -0.377, "structure_is_from": "OQMD"}, {"formula": "H2O", "space_group": "R-3", "share_of_atoms": 0.094, "formation_energy_eV_per_atom": -1.067, "structure_is_from": "the Materials Project"}, {"formula": "(NH4)2S5", "space_group": "P2_1/c", "share_of_atoms": 0.059, "formation_energy_eV_per_atom": -0.3, "structure_is_from": "the Materials Project"}], "energy_above_that_mixture_meV_per_atom": 219}, "structure": {"cell": {"a": 6.119, "b": 10.748, "c": 11.094, "alpha": 111.79, "beta": 98.16, "gamma": 101.17}, "sites": [["C", "2i", 0.0157, 0.0079, 0.3159], ["C", "2i", 0.0322, 0.4265, 0.3479], ["C", "2i", 0.1102, 0.8333, 0.1079], ["C", "2i", 0.0796, 0.3215, 0.3829], ["C", "2i", 0.0972, 0.7901, 0.6301], ["C", "2i", 0.1786, 0.8179, 0.2396], ["C", "2i", 0.1156, 0.2742, 0.9762], ["C", "2i", 0.1942, 0.5797, 0.6984], ["C", "2i", 0.295, 0.8249, 0.0294], ["C", "2i", 0.3239, 0.7931, 0.6759], ["C", "2i", 0.3727, 0.688, 0.7099], ["C", "2i", 0.4911, 0.8341, 0.3982], ["H", "2i", 0.0548, 0.8879, 0.4204], ["H", "2i", 0.1258, 0.7079, 0.2223], ["H", "2i", 0.1694, 0.5134, 0.3588], ["H", "2i", 0.09, 0.3788, 1.0101], ["H", "2i", 0.2381, 0.8391, 0.9389], ["H", "2i", 0.1753, 0.2559, 0.0639], ["H", "2i", 0.255, 0.3255, 0.4216], ["H", "2i", 0.3256, 0.7219, -0.0002], ["H", "2i", 0.2478, 0.2696, 0.9194], ["H", "2i", 0.3228, 0.1319, 0.5741], ["H", "2i", 0.456, 0.9027, 0.0876], ["H", "2i", 0.424, 0.8865, 0.4841], ["H", "2i", 0.4355, 0.7214, 0.3686], ["H", "2i", 0.461, 0.8809, 0.6885], ["H", "2i", 0.4519, 0.3076, 0.2516], ["O", "2i", 0.4183, 0.8677, 0.2894], ["N", "2i", 0.0501, 0.898, 0.5972], ["N", "2i", 0.0553, 0.8935, 0.3296], ["S", "2i", 0.0628, 1.0088, 0.1625], ["Cl", "2i", 0.2577, 0.4496, 0.7436]], "relaxed_in": "r²SCAN+rVV10", "before_relaxation": {"source": "a measured one from the Crystallography Open Database", "space_group": "P-1", "cell": {"a": 6.195, "b": 10.964, "c": 11.253, "alpha": 110.75, "beta": 98.25, "gamma": 103}, "sites": [["C", "2i", 0.0132, 0.0055, 0.3162], ["C", "2i", 0.0156, 0.4213, 0.3495], ["C", "2i", 0.071, 0.8236, 0.1103], ["C", "2i", 0.0723, 0.3197, 0.3824], ["C", "2i", 0.0954, 0.7969, 0.6351], ["C", "2i", 0.1524, 0.8135, 0.2421], ["C", "2i", 0.164, 0.2796, 0.9604], ["C", "2i", 0.2116, 0.5953, 0.6999], ["C", "2i", 0.2398, 0.8073, 0.0254], ["C", "2i", 0.3218, 0.8113, 0.6856], ["C", "2i", 0.3798, 0.7102, 0.718], ["C", "2i", 0.4763, 0.8263, 0.3872], ["H", "2i", 0.038, 0.884, 0.398], ["H", "2i", 0.0975, 0.7161, 0.231], ["H", "2i", 0.1311, 0.5008, 0.3608], ["H", "2i", 0.1502, 0.3724, 0.9888], ["H", "2i", 0.181, 0.8168, 0.9445], ["H", "2i", 0.2271, 0.2643, 0.0371], ["H", "2i", 0.2277, 0.3303, 0.4171], ["H", "2i", 0.2614, 0.7168, 0.0036], ["H", "2i", 0.2659, 0.2685, 0.9009], ["H", "2i", 0.3563, 0.1416, 0.5888], ["H", "2i", 0.3864, 0.8778, 0.073], ["H", "2i", 0.4186, 0.8707, 0.4628], ["H", "2i", 0.4241, 0.7271, 0.3602], ["H", "2i", 0.4379, 0.891, 0.6981], ["H", "2i", 0.465, 0.2796, 0.2474], ["O", "2i", 0.3926, 0.8595, 0.2817], ["N", "2i", 0.0397, 0.8999, 0.5982], ["N", "2i", 0.0481, 0.8945, 0.3338], ["S", "2i", 0.0425, 0.9978, 0.1604], ["Cl", "2i", 0.2869, 0.4684, 0.7401]]}}, "measured": ["The calculation began from the structure of COD 7154298 (Brockmeyer et al., Organic & biomolecular chemistry, 2015, doi:10.1039/c4ob02608j)."], "notes_on_the_results": {"notes": ["DFT reaches this structure both by itself and after a learned potential has taken the relaxation's first steps. No distortion of lower symmetry was looked for, except any that an order of spins or orbitals brings, so the crystal may be unstable against one.", "The strongest bonds, judged by their lengths, form separate C₁₂H₁₅ON₂SCl groups, and the shortest contact between those is H–N at 1.93 Å. Between atoms other than H it is N–N at 2.96 Å.", "No moments survive from a start with parallel spins.", "The band gap is direct, at the zone-boundary point k = (0, 0.5, 0). The valence bands are as high at the zone-boundary point k = (0.5, −0.5, 0), to within 0.01 eV. Here k is in the reciprocal axes of the conventional cell."]}, "run_times": {"relaxation_and_ground_state": ["The learned potential PET-MAD, first guess at the structure, which DFT may not use (64 atoms): 56 s on 4 vCPUs (AMD EPYC).", "r²SCAN+rVV10 single point, 2 runs (64 atoms, 16 k-points, spin-polarised): 7 to 32 s each on 16 vCPUs.", "r²SCAN+rVV10 relaxation, 5 runs (64 atoms): from 6 s (16 k-points, 2 steps) to 68 s (16 k-points, 20 steps) on 16 vCPUs, summing to 3.0 min.", "r²SCAN+rVV10 single point with band energies, 2 runs (64 atoms, 16 k-points): 13 s (bands at 23 k-points) and 26 s (bands at 54 k-points) on 16 vCPUs (Intel Xeon).", "Together these used 73 vCPU-minutes."]}}